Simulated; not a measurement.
{"material": "amorphous SiO₂/largely crystalline HfO₂ with an oxide layer of 50% Bi and 50% Zr", "family": "dipole layers between amorphous silica and largely crystalline hafnia", "design": {"dopant": "Bi", "codopant": "Zr", "share": 50}, "added_cations_1e14_per_cm2": {"Bi": 3.63, "Zr": 3.63}, "method": "Learned potentials made this structure. NEP89 quenched the two films, and PET-MAD relaxed them, and then, with every mass set to 25 u, melted the middle of the stack at 5000 K, held it at 3200 K for 4.5 ps, cooled it to 1400 K in 9 ps and then to 100 K, and relaxed it. r²SCAN at 500 eV (PAW, Γ point, dipole correction) then relaxed it for up to 12 steps, towards 0.12 eV/Å. Atoms tagged 0 stayed where the potentials put them, and those tagged 2 moved as one body. The undoped stacks' and crystalline oxides' values were calculated beforehand in the DFT code, with the same PAW files. A threshold shift is the vacuum step of a blank, which is the same stack with a layer of HfO₂, less this stack's.", "check_against_measurements": "This method missed its check: for six elements, differences between mean shifts were 0.32 V off, where 0.25 was allowed and predicting no change gives 0.44. That supports a large change's direction, and not its size. The other quantities are unchecked. No measured shift was compared for Bi. No measured shift was compared for Zr.", "limits": "There is no silicon channel, gate metal or fixed charge, and the layer was put at the interface by hand. The potentials have no explicit long-range electrostatics. PET-MAD's energies favour large dipoles more than r²SCAN's do, so it probably exaggerates differences between layers. The slab's free faces can set its gap. The melt's height is fixed by an assumed volume for each oxide, which the added thickness mostly repeats.", "note": "This is one small glass. Its step scatters from glass to glass by 0.6 to 1.2 V, depending on the layer, so only the mean of many is a prediction. A state's shares are as the DFT code divides it among the atoms, and another division would give other shares.", "zero_of_the_shifts": "The blank only adds HfO₂ to HfO₂, which should shift nothing, yet its vacuum step lies 0.26 ± 0.05 V from that of the stack with no layer, for an unknown cause. So the zero of these shifts is unsure by about that much, and those from the blank were mostly more negative than the measured ones.", "threshold_shift_of_all_cells_V": {"mean": -0.333, "standard_error": 0.068, "cells": 127, "mean_from_the_stack_with_no_layer": -0.069}, "r2SCAN": {"vacuum_step_hafnia_less_silica_eV": -2.559, "slab_gap_eV": 2.861, "highest_filled_state_shares": {"O": 0.87, "Si": 0.04, "Hf": 0.0, "Bi": 0.08, "Zr": 0.01}, "lowest_empty_state_shares": {"O": 0.4, "Si": 0.0, "Hf": 0.6, "Bi": 0.0, "Zr": 0.01}, "threshold_shift_V": 1.136, "largest_force_left_eV_per_angstrom": 0.11, "dopants": {"Bi": {"effective_coordination_number": 3.23, "oxygen_bond_angstrom": 2.158, "share_of_its_oxygens_on_Si": 0.62, "share_of_its_oxygens_on_Hf": 0.23}, "Zr": {"effective_coordination_number": 4.93, "oxygen_bond_angstrom": 2.055, "share_of_its_oxygens_on_Si": 0.44, "share_of_its_oxygens_on_Hf": 0.5}}, "Si_O_Si_bridges": 38, "oxygens_on_one_Si": 20, "O_O_bonds": 0}, "structure_from_the_learned_potentials": {"cell_angstrom": [10.5, 10.5, 30.0], "elements": "O O Si O O O O O O Si Si O Si Si Si O O O Si O O O Si O O O Si Si O O Si O O O Si O Si O O Si O O O O O Si O Si O Si Si O O Si Si Si O O O O O Si O O O O Si Si O O O O Hf Hf O Hf O O Hf O Hf O O Hf Hf O Hf O Hf O O O O O O Hf O O O O O Hf O Hf O O Hf Hf O O Hf O O O O O O O O O Hf O O O O Hf O O Hf Hf Hf O O Hf O Hf Hf O O O O O Hf O O O Bi O Zr O Bi O O O O O Zr O Bi O Zr Zr O Bi O O", "tags": "1000010001111101010001000001111010010001110111011001110010010001001010101112121211112221212222111111221111212121222121221211221211112222222211221111111111111111111111", "positions_angstrom": [[5.477, 4.517, 10.475], [2.27, 1.735, 8.685], [4.449, 5.534, 6.488], [8.019, 7.15, 5.495], [8.524, 3.012, 6.72], [2.924, 8.875, 16.183], [5.318, 6.712, 5.747], [0.569, 9.319, 8.935], [6.514, 10.289, 7.985], [2.674, 0.719, 9.955], [5.254, 7.647, 14.285], [6.098, 8.575, 10.222], [1.812, 3.982, 13.238], [8.107, 0.399, 17.094], [6.81, 8.898, 8.803], [5.419, 3.458, 15.074], [5.598, 1.404, 6.122], [8.364, 9.036, 9.4], [6.651, 0.181, 6.387], [6.735, 7.722, 7.693], [9.37, 0.597, 8.139], [3.318, 1.245, 13.582], [8.494, 4.187, 7.832], [1.124, 5.967, 8.611], [9.398, 8.479, 7.186], [2.342, 7.92, 7.464], [1.857, 1.486, 7.097], [9.483, 3.365, 10.523], [3.906, 1.366, 10.823], [5.599, 8.961, 15.183], [6.315, 3.248, 13.689], [7.057, 4.287, 8.532], [1.153, 7.858, 14.42], [2.818, 5.676, 6.394], [5.484, 4.293, 8.877], [1.602, 5.569, 13.181], [4.62, 2.615, 6.62], [8.17, 0.663, 5.95], [8.886, 5.684, 7.416], [6.906, 7.982, 11.579], [5.879, 7.69, 12.819], [8.035, 3.96, 10.993], [1.88, 10.378, 6.866], [5.683, 6.423, 15.3], [0.091, 4.465, 11.045], [2.577, 7.605, 15.204], [4.791, 5.529, 8.083], [0.578, 6.819, 13.243], [8.13, 8.818, 12.105], [1.972, 9.331, 8.099], [1.638, 6.504, 7.144], [9.539, 1.867, 11.011], [2.97, 3.437, 12.247], [6.805, 4.913, 11.376], [9.27, 1.555, 6.816], [6.573, 7.714, 6.073], [3.669, 7.51, 14.04], [0.367, 1.914, 6.538], [4.869, 4.063, 5.888], [3.695, 0.906, 16.761], [4.868, 2.918, 8.222], [9.285, 6.987, 6.534], [3.149, 9.836, 9.091], [6.447, 4.706, 12.945], [9.59, 3.572, 8.86], [6.321, 9.27, 5.6], [3.894, 2.066, 12.286], [9.541, 9.507, 8.442], [1.542, 0.431, 11.031], [3.066, 2.214, 6.3], [0.528, 7.477, 11.778], [0.346, 6.641, 6.142], [4.967, 4.531, 20.264], [8.302, 4.426, 20.414], [8.916, 9.623, 16.599], [3.09, 0.685, 22.968], [8.84, 1.738, 16.502], [8.34, 9.777, 22.489], [2.943, 1.672, 18.736], [6.589, 7.372, 24.502], [8.239, 9.797, 20.369], [2.408, 3.824, 14.805], [8.2, 5.628, 18.763], [6.273, 1.733, 19.045], [10.09, 5.933, 22.979], [3.086, 4.559, 24.453], [8.343, 3.268, 24.075], [2.533, 6.288, 16.129], [4.841, 8.52, 24.073], [5.342, 8.415, 18.37], [1.341, 7.049, 22.687], [4.839, 1.804, 22.682], [4.84, 7.051, 22.684], [3.088, 9.809, 24.436], [10.069, 0.022, 20.839], [2.759, 1.888, 15.34], [10.077, 5.643, 20.779], [10.022, 6.843, 16.76], [7.293, 6.436, 11.094], [6.786, 3.192, 17.653], [10.088, 7.371, 24.502], [3.09, 5.932, 22.979], [4.721, 0.371, 18.886], [1.369, 4.547, 20.338], [3.105, 8.442, 20.427], [1.743, 2.757, 19.912], [6.589, 5.935, 22.976], [1.479, 9.669, 20.354], [10.094, 2.118, 24.496], [6.686, 3.228, 20.432], [8.34, 8.523, 24.074], [2.545, 3.122, 17.259], [8.345, 4.527, 22.496], [1.344, 1.803, 22.677], [1.336, 9.774, 22.489], [1.558, 0.18, 18.536], [6.592, 9.815, 24.445], [8.127, 0.596, 18.758], [4.846, 9.776, 22.49], [10.095, 4.561, 24.453], [4.713, 9.496, 20.4], [3.09, 2.115, 24.502], [6.582, 5.781, 20.835], [6.494, 0.484, 16.952], [4.836, 4.525, 22.496], [4.84, 3.268, 24.077], [7.791, 2.689, 14.031], [6.591, 4.562, 24.447], [1.518, 4.671, 16.579], [6.649, 7.129, 19.22], [10.006, 6.806, 18.717], [3.148, 5.356, 20.74], [8.339, 7.052, 22.685], [10.092, 0.684, 22.969], [6.59, 2.121, 24.498], [1.34, 8.518, 24.073], [6.59, 0.686, 22.97], [3.093, 7.369, 24.505], [10.09, 9.813, 24.444], [8.342, 1.803, 22.682], [8.428, 8.167, 19.128], [3.083, 0.517, 20.802], [1.343, 3.267, 24.075], [1.34, 4.523, 22.494], [9.37, 3.304, 19.226], [0.983, 1.113, 15.651], [9.991, 10.36, 11.614], [9.788, 0.373, 13.634], [8.76, 3.664, 17.339], [0.501, 3.056, 13.343], [0.729, 9.749, 16.709], [0.623, 8.273, 19.236], [4.516, 2.888, 19.263], [7.782, 5.139, 16.175], [9.641, 6.298, 13.798], [5.371, 5.534, 18.496], [4.842, 9.707, 16.849], [10.29, 3.857, 16.028], [8.5, 7.09, 15.309], [0.953, 5.283, 18.49], [5.847, 4.807, 16.473], [9.675, 2.09, 14.451], [6.486, 8.456, 20.712], [10.214, 6.32, 10.142], [6.594, 0.53, 20.796], [5.454, 2.34, 12.662]]}, "structure_after_r2SCAN": {"cell_angstrom": [10.5, 10.5, 30.0], "elements": "O O Si O O O O O O Si Si O Si Si Si O O O Si O O O Si O O O Si Si O O Si O O O Si O Si O O Si O O O O O Si O Si O Si Si O O Si Si Si O O O O O Si O O O O Si Si O O O O Hf Hf O Hf O O Hf O Hf O O Hf Hf O Hf O Hf O O O O O O Hf O O O O O Hf O Hf O O Hf Hf O O Hf O O O O O O O O O Hf O O O O Hf O O Hf Hf Hf O O Hf O Hf Hf O O O O O Hf O O O Bi O Zr O Bi O O O O O Zr O Bi O Zr Zr O Bi O O", "tags": "1000010001111101010001000001111010010001110111011001110010010001001010101112121211112221212222111111221111212121222121221211221211112222222211221111111111111111111111", "positions_angstrom": [[5.466, 4.529, 10.469], [2.27, 1.735, 8.685], [4.449, 5.534, 6.488], [8.019, 7.15, 5.495], [8.524, 3.012, 6.72], [2.89, 9.083, 15.956], [5.318, 6.712, 5.747], [0.569, 9.319, 8.935], [6.514, 10.289, 7.985], [2.715, 0.726, 9.934], [5.257, 7.736, 14.174], [6.126, 8.605, 10.238], [2.039, 4.13, 13.088], [8.097, 0.518, 16.843], [6.81, 8.898, 8.803], [5.493, 3.456, 14.941], [5.598, 1.404, 6.122], [8.368, 9.031, 9.399], [6.651, 0.181, 6.387], [6.735, 7.722, 7.693], [9.37, 0.597, 8.139], [3.424, 1.345, 13.473], [8.494, 4.187, 7.832], [1.124, 5.967, 8.611], [9.398, 8.479, 7.186], [2.342, 7.92, 7.464], [1.857, 1.486, 7.097], [9.503, 3.448, 10.527], [3.978, 1.376, 10.743], [5.622, 9.07, 15.026], [6.412, 3.273, 13.579], [7.057, 4.287, 8.532], [1.166, 7.973, 14.198], [2.818, 5.676, 6.394], [5.484, 4.293, 8.877], [1.767, 5.699, 12.929], [4.62, 2.615, 6.62], [8.17, 0.663, 5.95], [8.886, 5.684, 7.416], [6.975, 7.962, 11.539], [5.92, 7.659, 12.74], [8.005, 3.919, 10.96], [1.88, 10.378, 6.866], [5.625, 6.521, 15.205], [0.032, 4.614, 11.03], [2.574, 7.775, 15.016], [4.791, 5.529, 8.083], [0.671, 6.888, 13.031], [8.227, 8.692, 12.153], [1.972, 9.331, 8.099], [1.638, 6.504, 7.144], [9.691, 2.01, 11.169], [3.19, 3.547, 12.113], [6.818, 4.929, 11.316], [9.27, 1.555, 6.816], [6.573, 7.714, 6.073], [3.681, 7.659, 13.874], [0.367, 1.914, 6.538], [4.869, 4.063, 5.888], [3.701, 1.095, 16.542], [4.868, 2.918, 8.222], [9.285, 6.987, 6.534], [3.149, 9.836, 9.091], [6.493, 4.764, 12.897], [9.59, 3.572, 8.86], [6.321, 9.27, 5.6], [4.033, 2.125, 12.173], [9.541, 9.507, 8.442], [1.611, 0.457, 11.052], [3.066, 2.214, 6.3], [0.573, 7.596, 11.594], [0.346, 6.641, 6.142], [4.946, 4.626, 20.016], [8.281, 4.548, 20.142], [8.861, 9.718, 16.349], [3.055, 0.764, 22.713], [8.883, 1.836, 16.272], [8.305, 9.856, 22.234], [2.914, 1.8, 18.508], [6.554, 7.451, 24.248], [8.209, 9.901, 20.109], [2.625, 4.061, 14.664], [8.182, 5.75, 18.492], [6.261, 1.836, 18.803], [10.054, 6.012, 22.724], [3.051, 4.638, 24.198], [8.308, 3.347, 23.821], [2.509, 6.505, 15.993], [4.806, 8.599, 23.818], [5.315, 8.541, 18.136], [1.306, 7.128, 22.432], [4.803, 1.883, 22.428], [4.805, 7.13, 22.43], [3.053, 9.888, 24.181], [10.032, 0.13, 20.598], [2.742, 2.065, 15.147], [10.037, 5.753, 20.546], [9.993, 6.993, 16.481], [7.331, 6.431, 10.989], [6.836, 3.307, 17.458], [10.053, 7.45, 24.247], [3.055, 6.011, 22.724], [4.698, 0.478, 18.646], [1.341, 4.677, 20.089], [3.06, 8.56, 20.173], [1.732, 2.888, 19.698], [6.554, 6.014, 22.721], [1.437, 9.785, 20.087], [10.059, 2.198, 24.241], [6.671, 3.34, 20.186], [8.305, 8.602, 23.819], [2.512, 3.27, 17.078], [8.31, 4.606, 22.241], [1.309, 1.882, 22.422], [1.3, 9.854, 22.234], [1.538, 0.301, 18.288], [6.557, 9.894, 24.19], [8.125, 0.699, 18.514], [4.81, 9.855, 22.235], [10.06, 4.64, 24.199], [4.677, 9.591, 20.138], [3.055, 2.194, 24.248], [6.555, 5.89, 20.586], [6.482, 0.635, 16.728], [4.8, 4.604, 22.242], [4.804, 3.347, 23.823], [7.906, 2.759, 13.89], [6.555, 4.641, 24.192], [1.544, 4.836, 16.363], [6.619, 7.247, 18.97], [9.971, 6.934, 18.418], [3.124, 5.464, 20.496], [8.303, 7.131, 22.43], [10.057, 0.763, 22.714], [6.555, 2.201, 24.244], [1.305, 8.598, 23.819], [6.555, 0.765, 22.716], [3.057, 7.448, 24.25], [10.054, 9.892, 24.189], [8.306, 1.882, 22.428], [8.396, 8.278, 18.893], [3.055, 0.623, 20.555], [1.308, 3.347, 23.82], [1.305, 4.603, 22.239], [9.378, 3.435, 18.98], [0.98, 1.262, 15.506], [10.079, 10.425, 11.499], [9.924, 0.387, 13.532], [8.797, 3.764, 17.072], [0.812, 3.094, 13.27], [0.683, 9.87, 16.463], [0.572, 8.409, 18.966], [4.514, 2.989, 19.01], [7.798, 5.216, 15.895], [9.795, 6.244, 13.61], [5.361, 5.628, 18.276], [4.814, 9.874, 16.635], [10.357, 3.973, 15.801], [8.52, 7.147, 14.936], [0.931, 5.431, 18.253], [5.87, 4.872, 16.28], [9.807, 2.171, 14.212], [6.449, 8.55, 20.474], [10.171, 6.421, 10.044], [6.564, 0.629, 20.546], [5.608, 2.341, 12.526]]}, "run_times": ["melt and quench of 2 cells with the learned potential PET-MAD, 64 runs (166 atoms): 2,964 to 5,564 s each on 4 vCPUs (AMD EPYC).", "r²SCAN relaxation, 128 runs (166 atoms): 110 to 725 s each on 16 vCPUs (AMD EPYC, Intel Xeon).", "HSE06 single point, 4 runs (166 atoms): 494 to 808 s each on 16 vCPUs (AMD EPYC, Intel Xeon)."]}